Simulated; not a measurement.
{"formula": "AlTi4N3", "space_group": "P6_3/mmc", "property": "the optical frequencies, with the atoms that move in each", "method": {"name": "lattice dynamics at Γ, starting from the crystal as relaxed in optB86b-vdW", "program": "VASP 6.6.1", "run_in": "optB86b-vdW", "as_run": ["VASP calculated the vibrations at Γ from displacements in optB86b-vdW, for the relaxed crystal."], "in_general": "The harmonic frequencies at the zone centre of the primitive cell are calculated in the ground state's own method and magnetic order, for a metal or an insulator. They leave out the longitudinal shift, anharmonicity and the rest of the zone, so they can't show that a crystal is stable. Against 15 or more crystals' measurements, r²SCAN's and HSE06's highest frequency was typically 2 or 3% off, more if soft. Our DFT code gives the force constants, or VASP the forces on displaced atoms, from which our own scripts take them. The scripts impose the crystal's symmetry and the acoustic sum rule, and find the modes."}, "notes": ["VASP calculated the vibrations at Γ from displacements in optB86b-vdW, for the relaxed crystal."], "structure": {"cell": {"a": 2.977, "c": 23.363}, "sites": [["Al", "2c", "1/3", "2/3", 0.25], ["Ti", "4e", 0, 0, 0.1542], ["Ti", "4f", "1/3", "2/3", 0.0537], ["N", "2a", 0, 0, 0], ["N", "4f", "1/3", "2/3", 0.6055]], "relaxed_in": "optB86b-vdW", "starting_structure": "a measured one from the Crystallography Open Database"}, "values": {"lowest_optical_vibration_at_Γ_in_cm⁻¹": 68, "highest_vibration_at_Γ_without_the_longitudinal_shift_in_cm⁻¹": 613}, "notes_on_the_results": {"notes": ["Optical vibrations at Γ in cm⁻¹, each with the element that has the largest share of its kinetic energy: 68 (×2, 81% Ti), 99 (×2, 61% Ti), 104 (81% Ti), 142 (×2, 88% Ti), 155 (66% Ti), 160 (×2, 68% Al), 183 (×2, 64% Al), 212 (×2, 96% Ti), 216 (×2, 76% Ti), 221 (88% Ti), 236 (×2, 94% Ti), 236 (×2, 100% Ti), 276 (51% Al), 331 (61% Al), 344 (96% Ti), 376 (60% Ti), 400 (100% Ti), 408 (87% Ti), 506 (×2, 89% N), 506 (×2, 89% N), 563 (83% N), 564 (83% N), 576 (88% N), 577 (87% N), 582 (×2, 88% N), 583 (×2, 88% N), 593 (×2, 88% N), 595 (×2, 88% N), 605 (94% N), 613 (94% N).", "Each element's frequency in cm⁻¹, if one of its atoms moved in every primitive cell, all in step, with the other atoms held, as a root mean square over sites and directions: Al 223, Ti 272 and N 538. That leaves out the forces between an atom and its own copies, the nearest 3.0 Å away, so an atom that moved alone could be far faster. The root mean square of all the frequencies at Γ, with the three acoustic ones as zero, is 390 cm⁻¹."]}, "run_times": {"this_calculation": ["VASP, optB86b-vdW forces in one displaced cell for Γ phonons, 12 runs (16 atoms, 867 k-points): 6.6 to 27 min each on 16 vCPUs, summing to 3.6 h."]}}